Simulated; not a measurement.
{"formula": "BaLaAuSeS2", "space_group": "Cmcm", "property": "self-trapping of a carrier as a small polaron", "of": {"carrier": "electron"}, "method": {"name": "r²SCAN+rVV10 supercell at one k-point, searched from several distortions in PBEsol, with the carrier's self-interaction avoided by taking its energy from an orbital of the distorted, neutral cell and its forces from a run with a twentieth of it, and corrected for the cell's size", "program": "VASP 6.6.1, with our DFT code for the permittivities, and pydefect 0.10.1 for the correction", "known_error": "In 34 cases in oxides and halides, of which only three were free holes, it agreed with measurement on whether a carrier traps itself."}, "notes": ["The values leave out spin–orbit coupling.", "The remaining notes are on the crystal's structure and ground state.", "The gap in r²SCAN+rVV10 is typically 20 to 30% too narrow, by our tests."], "values": {"trapping_energy_eV": 0.0}, "structure": {"cell": {"a": 4.231, "b": 13.939, "c": 10.941}, "sites": [["Ba", "4c", 0, 0.2414, 0.25], ["La", "4a", 0, 0, 0], ["Au", "4c", 0, 0.5334, 0.25], ["Se", "4c", 0, 0.9139, 0.25], ["S", "8f", 0, 0.3636, 0.5637]], "relaxed_in": "r²SCAN+rVV10", "starting_structure": "a calculated one from the Open Quantum Materials Database"}, "ground_state": {"method": "r²SCAN+rVV10", "program": "our DFT code", "energy_above_hull_meV_per_atom": 44, "magnetic_order": "none"}, "notes_on_the_results": {"notes": ["The supercell has 60 atoms, and its images lie 10.9 Å apart. In that cell, at one mean-value k-point, away from Γ, VASP relaxed four starting distortions with PBEsol, and then with r²SCAN+rVV10 the lowest that stayed localised and the likeliest that didn't. In r²SCAN+rVV10, at that k-point, the undistorted cell's lowest empty orbital is 51% on La, 26% on Ba and 15% on Au, counting only what lies within spheres about the atoms, which would miss much of it if it is s-like. The electron's level is the energy of the lowest empty orbital of the distorted, neutral cell.", "A localised electron is only metastable, and costs 0.11 eV more than a free one at the conduction-band bottom. So the trapping energy is given as 0. Its level lies 0.77 eV below that edge, and the distortion costs 0.88 eV.", "30% of its orbital is on one Au, with 25% in all on two S and 18% in all on two Se nearby. The Au's 2 bonds to S, of 2.49 Å, lengthen by 0.24 Å, and its 2 bonds to Se, of 2.69 Å, lengthen by 0.17 Å.", "These energies already include pydefect's correction for the cell's small size, mostly for the ions' polarisation beyond it. It lowers the electron's energy by 0.17 eV and deepens its level by 0.33 eV, but those parts depend on the supercell, and only the totals belong to the crystal. The correction uses a high-frequency permittivity of 5.8 to 6.9 by axis, and a static permittivity of 12.2 to 19.1 by axis.", "A starting distortion around a single atom was calculated for La, Ba and Au, and for no other element. Much of the conduction-band bottom lies on La, whose 4f levels r²SCAN+rVV10 puts too low, so the result is less certain than usual."]}, "run_times": {"this_property": ["Our DFT code, r²SCAN single point, 2 runs (12 atoms): 14 s (48 k-points) and 22 s (144 k-points) on 4 vCPUs (AMD EPYC).", "Our DFT code, r²SCAN single point with band energies (12 atoms, 48 k-points, bands at 52 k-points): 9 s on 16 vCPUs (AMD EPYC).", "Our DFT code, r²SCAN single point with band energies, 2 runs (12 atoms, 48 k-points, bands at 8 k-points): 10 to 19 s each on 4 vCPUs (AMD EPYC).", "Our DFT code, r²SCAN DFPT Γ-point phonons, permittivity and Born charges with their ground state (12 atoms, 81 k-points, further k-points of its own for the field's response): 57 s on 16 vCPUs (AMD EPYC).", "pydefect, finite-size charge corrections, 3 runs: 2 to 6 s each on 4 vCPUs, summing to 12 s."]}}